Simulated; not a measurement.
{"formula": "Mg2Si", "space_group": "Fm-3m", "property": "barrier to an atom's migration", "of": {"atom": "Si", "mechanism": "interstitial", "path": "the easiest"}, "method": {"name": "r²SCAN in a supercell, on paths from nudged elastic bands in the learned potential PET-MAD", "program": "The DFT code, with UPET 0.3.1 and ASE 3.30 for the paths", "known_error": "For insulators' own interstitials we have compared only four barriers with measurements, and plain r²SCAN was 0.2 to 0.4 eV too low for F in three fluorites, and 0.06 for Ag in AgBr; the highest of those barriers is about 1.0 eV."}, "notes": ["The barrier is the least energy, above the lowest form of one isolated interstitial, at which the hops that were found join into an endless path. The energy to make the interstitial, its binding to other defects, and zero-point motion are left out.", "The supercell has 48 atoms and repeats every 11.0 Å, with the crystal's lattice held. The supercell is neutral, but its interstitial may pass charge to the crystal's bands, and a real one may be charged.", "The potential's own values, the hops' lengths and the size corrections come from structures that the learned potential PET-MAD relaxed and DFT didn't. The potential was trained on r²SCAN.", "Each energy has its own size correction, for the strain between the defect and its periodic copies, which the potential finds in a cell of 192 atoms.", "The atoms may move in turn, so at the saddle the one that moves farthest needn't be in the bottleneck.", "For such a defect a potential can be much farther from DFT than for a simple ion in a salt.", "Fixed settings of the search for hops, unless a run says otherwise: BFGS relaxes the defect's forms to 0.015 eV/Å or for 150 steps, whichever comes first. A band starts with 5 to 9 images between its ends, and has springs of 1 eV/Å² and the improved tangent. FIRE moves it to 0.3 eV/Å or for 25 steps, and then, with its top image climbing and looser limits for the others, to 0.04 eV/Å or for 80 steps. A band that passes a resting place is split there. A top image that hasn't settled is then moved on its own, by BFGS. A hop is given up if its ends relax to other places, if over 0.12 eV/Å is left on its top image, or if an atom jumps over 2.2 Å between images. In a larger cell BFGS relaxes each form and saddle to 0.01 eV/Å or for 110 steps, with a saddle kept from moving along its band. Any band still running 120 minutes into the search is stopped, and so is any relaxation at 180 minutes.", "Fixed settings of DFT's correction of a hop: it takes up to 10 quasi-Newton steps, which start from the potential's force constants and move no atom over 0.2 Å. They end once the next is predicted to change the energy by under 0.02 eV, or 0.06 after the last that is allowed, and that change is added. A saddle whose first forces reach 0.15 eV/Å (rms) is also tested by a step off it."], "caution": "Some of these results are doubtful; see the notes after them.", "values": {"barrier_eV": 1.12, "path_crosses_the_crystal": "in all three directions", "hops_calculated_in_DFT": [{"between": "two like interstitial sites", "atoms_move_by_Å": [3.56, 3.2], "saddle_above_the_lowest_form_eV": 1.12}, {"between": "two like interstitial sites", "atoms_move_by_Å": [3.23, 2.8], "saddle_above_the_lowest_form_eV": 1.12}, {"between": "two like interstitial sites", "atoms_move_by_Å": [3.56, 2.8], "saddle_above_the_lowest_form_eV": 1.12}, {"between": "two like interstitial sites", "atoms_move_by_Å": [3.58, 3.23], "saddle_above_the_lowest_form_eV": 1.12}, {"between": "two like interstitial sites", "atoms_move_by_Å": [3.2, 2.8], "saddle_above_the_lowest_form_eV": 1.12}, {"between": "two like interstitial sites", "atoms_move_by_Å": [3.58, 2.8], "saddle_above_the_lowest_form_eV": 1.12}, {"between": "two like interstitial sites", "atoms_move_by_Å": [3.56, 3.23], "saddle_above_the_lowest_form_eV": 1.12}, {"between": "two like interstitial sites", "length_Å": 3.96, "saddle_above_the_lowest_form_eV": 1.12}, {"between": "two like interstitial sites", "length_Å": 4.48, "direction": "along ⟨110⟩", "saddle_above_the_lowest_form_eV": 1.12}, {"between": "two like interstitial sites", "atoms_move_by_Å": [2.83, 2.8], "saddle_above_the_lowest_form_eV": 1.12}, {"between": "two like interstitial sites", "atoms_move_by_Å": [2.83, 2.8], "saddle_above_the_lowest_form_eV": 1.12}, {"between": "two like interstitial sites", "atoms_move_by_Å": [2.8, 2.8], "saddle_above_the_lowest_form_eV": 1.12}, {"between": "two like interstitial sites", "atoms_move_by_Å": [3.58, 3.23], "saddle_above_the_lowest_form_eV": 1.12}, {"between": "two like interstitial sites", "atoms_move_by_Å": [2.8, 2.8], "saddle_above_the_lowest_form_eV": 1.12}, {"between": "two like interstitial sites", "atoms_move_by_Å": [3.2, 2.8], "saddle_above_the_lowest_form_eV": 1.12}, {"between": "two like interstitial sites", "atoms_move_by_Å": [3.23, 2.83], "saddle_above_the_lowest_form_eV": 1.12}, {"between": "two like interstitial sites", "length_Å": 4.56, "saddle_above_the_lowest_form_eV": 1.12}], "neighbours_of_the_atom_that_moves_farthest": {"at_the_limiting_saddle": "1 Si at 2.22 Å and 4 Mg at 2.50 to 2.67 Å", "nearest_other_atom_there": "Si at 3.25 Å", "nearest_Si_when_it_is_on_its_lattice_site": "12 at 4.48 Å"}, "size_correction_in_the_barrier_eV": 0.06, "by_the_learned_potential_alone": {"barrier_eV": 1.2, "energies_along_the_limiting_hop_without_size_correction_eV": [0.0, 0.02, 0.67, 1.14, 1.06, 0.98, 1.15, 0.85, 0.13, 0.05, 0.0], "limiting_hop_bows_by_Å": 0.7}}, "structure": {"cell": {"a": 6.338}, "sites": [["Mg", "8c", 0.25, 0.25, 0.25], ["Si", "4a", 0, 0, 0]], "relaxed_in": "r²SCAN", "starting_structure": "a measured one from the Crystallography Open Database"}, "ground_state": {"method": "r²SCAN", "program": "dft", "energy_above_hull_meV_per_atom": 0, "magnetic_order": "none"}, "notes_on_the_results": {"notes": ["As the potential relaxes it, without DFT, the interstitial is at (0.06, 0.06, 0.50), with 6 Mg at 2.62 to 2.87 Å and 2 Si at 2.62 to 2.65 Å.", "As the potential relaxes it, the interstitial has equivalent places 0.7 Å apart, which the search counts as one. No saddle was sought for the step between them, so if the path needs that step, the barrier may be higher.", "In the potential, and before any correction for the cell's size, the limiting hop has a resting place on the way, 0.17 eV below the saddle.", "With the interstitial at rest the supercell has a filled level that is no lower than the bottom of the crystal's conduction band, so the interstitial itself is probably charged.", "The supercell's net moment is 0.8 μB with the interstitial at rest, and 0.0 at the saddle. Each was started from one pattern of spins, and other states of the spins or orbitals, which weren't searched, could shift the barrier.", "On the potential's interstitial and saddle, r²SCAN found forces of 0.07 eV/Å (rms). Relaxing them in r²SCAN moved atoms by up to 0.12 Å. That took 1 step for the interstitial and 1 step for the saddle.", "In the supercell the potential has 1.14 eV for the saddle that limits its own easiest path, and on the same structures, with no atom moved, a second potential, PET-OMat, has 1.22 eV.", "The search follows a limited number of forms and hops, and can miss a lower path. Of 22 candidate hops, 19 were followed to a saddle.", "The remaining notes are on the crystal's structure and ground state.", "In r²SCAN, a gap as narrow as this crystal's is often half the real one, or less."]}, "run_times": {"this_property": ["The learned potential PET-MAD, relaxations and nudged elastic bands for an interstitial's hops (49 atoms, at least 19 paths, minima and saddles relaxed again with 193 atoms): 12 min on 16 vCPUs (Intel Xeon).", "The learned potential PET-MAD, finite-difference Hessian to precondition DFT's steps, 18 runs (49 atoms): 27 to 61 s each on 4 vCPUs, summing to 12 min.", "r²SCAN single point, 36 runs (49 atoms, 2×2×2 k-mesh, spin-polarised): 47 s to 18 min each on 16 vCPUs, summing to 4.1 h.", "Together these used 70 vCPU-hours."]}}